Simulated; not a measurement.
{"formula": "Ba2B10O17", "space_group": "P-1", "property": "relaxed structure and ground state", "method": {"name": "PBEsol", "program": "dft", "in_general": "The crystal is relaxed with density functional theory in a plane-wave PAW code, using PBEsol, a GGA functional, with spin. DFT starts from a learned potential's guess (PET-MAD or PET-OMat) where that lies near the starting structure, and from the starting structure too where the guess goes far. A few collinear magnetic orders are tried wherever a moment survives, and the relaxation keeps the starting symmetry unless such an order lowers it. All this is at 0 K, for perfectly ordered crystals, without zero-point energy, spin–orbit coupling, a Hubbard U or long-range dispersion forces."}, "structure": {"cell": {"a": 6.73, "b": 9.935, "c": 10.158, "alpha": 75.57, "beta": 82.56, "gamma": 72.64}, "sites": [["Ba", "2i", 0.2294, 0.4796, 0.2136], ["Ba", "2i", 0.2453, 0.025, 0.2789], ["B", "2i", 0.0116, 0.7705, 0.4735], ["B", "2i", 0.1306, 0.2473, 0.9785], ["B", "2i", 0.2246, 0.71, 0.8846], ["B", "2i", 0.2333, 0.5053, 0.5308], ["B", "2i", 0.2504, 0.1048, 0.6981], ["B", "2i", 0.2838, 0.9864, 0.9536], ["B", "2i", 0.2707, 0.7976, 0.6301], ["B", "2i", 0.2965, 0.3912, 0.7837], ["B", "2i", 0.3593, 0.2434, 0.4768], ["B", "2i", 0.5184, 0.7241, 0.0074], ["O", "2i", 0.0534, 0.1301, 0.6605], ["O", "2i", 0.0852, 0.6763, 0.9874], ["O", "2i", 0.1483, 0.0916, 0.0113], ["O", "2i", 0.1187, 0.6261, 0.4468], ["O", "2i", 0.1602, 0.3089, 0.8311], ["O", "2i", 0.1553, 0.774, 0.7548], ["O", "2i", 0.1692, 0.23, 0.4301], ["O", "2i", 0.1647, 0.8303, 0.5151], ["O", "2i", 0.2455, 0.4993, 0.667], ["O", "2i", 0.2763, 0.272, 0.057], ["O", "2i", 0.3278, 0.0048, 0.815], ["O", "2i", 0.384, 0.8613, 0.0387], ["O", "2i", 0.3439, 0.3959, 0.4696], ["O", "2i", 0.4013, 0.156, 0.6144], ["O", "2i", 0.4288, 0.6726, 0.9121], ["O", "2i", 0.4729, 0.7999, 0.6258], ["O", "2i", 0.4587, 0.3819, 0.8561]], "relaxed_in": "PBEsol", "starting_structure": "a measured one from the Crystallography Open Database", "before_relaxation": {"space_group": "P-1", "cell": {"a": 6.713, "b": 9.87, "c": 10, "alpha": 76.86, "beta": 83.2, "gamma": 73.33}, "sites": [["Ba", "2i", 0.2269, 0.4766, 0.2026], ["Ba", "2i", 0.2517, 0.0198, 0.2783], ["B", "2i", 0.0182, 0.7677, 0.4733], ["B", "2i", 0.1418, 0.2532, 0.9828], ["B", "2i", 0.2059, 0.7041, 0.8825], ["B", "2i", 0.2378, 0.5043, 0.5288], ["B", "2i", 0.2439, 0.1106, 0.6989], ["B", "2i", 0.2587, 0.995, 0.9553], ["B", "2i", 0.2772, 0.8027, 0.6299], ["B", "2i", 0.3035, 0.3872, 0.7813], ["B", "2i", 0.3543, 0.2433, 0.4757], ["B", "2i", 0.487, 0.7331, 0.0173], ["O", "2i", 0.0475, 0.135, 0.6623], ["O", "2i", 0.0517, 0.6559, 0.9628], ["O", "2i", 0.123, 0.1037, 0.0101], ["O", "2i", 0.1233, 0.6236, 0.4456], ["O", "2i", 0.1565, 0.3162, 0.8349], ["O", "2i", 0.157, 0.7825, 0.7529], ["O", "2i", 0.1627, 0.2303, 0.429], ["O", "2i", 0.1735, 0.8308, 0.5133], ["O", "2i", 0.248, 0.4976, 0.6664], ["O", "2i", 0.3154, 0.2558, 0.0539], ["O", "2i", 0.3202, 0.0135, 0.8183], ["O", "2i", 0.3457, 0.8702, 0.0435], ["O", "2i", 0.3471, 0.3961, 0.4653], ["O", "2i", 0.3942, 0.1611, 0.6153], ["O", "2i", 0.3974, 0.6653, 0.9311], ["O", "2i", 0.4782, 0.8061, 0.6269], ["O", "2i", 0.4793, 0.3664, 0.8446]]}}, "values": {"volume_Å3_per_atom": 10.81, "density_g_per_cm3": 3.47, "formation_energy_eV_per_atom": -2.648, "band_gap_eV": 5.76, "least_direct_gap_eV": 5.77, "magnetic_order": "none"}, "measured": ["Measured at an unlisted temperature: a = 6.713 Å, b = 9.870 Å, c = 10.000 Å, α = 76.86°, β = 83.20° and γ = 73.33° (Liu et al., Dalton Transactions, 2014; COD 7031260). The relaxed volume is 1.6% larger. In the measured cell, the relaxed fractional coordinates put the farthest atom 0.46 Å from its measured place."], "notes_on_the_results": {"notes": ["Relaxed Ba₂B₁₀O₁₇: space group P-1, 58 atoms in the primitive cell, 10.81 Å³ per atom, 3.47 g/cm³", "Neighbours: Ba1 and Ba2 have 10 O at 2.67 to 3.29 Å [1 more O at 3.42 to 3.52 Å]. B1, B2, B9 and B10 have 4 O at 1.45 to 1.51 Å. B3, B4, B5, B6, B7 and B8 have 3 O at 1.36 to 1.40 Å. O1, O2, O3, O4, O5, O6, O8, O11, O13, O14, O15 and O17 have 2 B at 1.36 to 1.51 Å (117 to 139° apart) and 1 Ba at 2.67 to 2.98 Å. O7 and O10 have 2 B at 1.45 to 1.47 Å (118° apart) and 2 Ba at 2.74 to 2.97 Å. O9 and O12 have 2 B at 1.36 to 1.48 Å (130 to 136° apart) and 1 Ba at 3.15 to 3.23 Å. O16 has 2 B at 1.36 and 1.47 Å (127° apart) and 2 Ba at 3.11 and 3.29 Å. The shortest Ba–B distance is 3.11 Å.", "DFT ends in this structure from a learned potential's guess, which lay near the starting structure.", "Formation energy: −2.648 eV per atom, from bcc Ba (space group Im-3m), α-rhombohedral B (space group R-3m) and O₂ molecules.", "Magnetism: no moments survive from a start with parallel spins.", "Band gap (PBEsol): 5.76 eV, indirect, from the zone-boundary point k = (0.5, 0, 0) to Γ. The least direct gap is 5.77 eV, at Γ. Here k is in the reciprocal axes of the conventional cell."]}, "run_times": {"this_calculation": ["The learned potential PET-MAD, first guess at the structure, which DFT may not use (58 atoms): 33 s on 4 vCPUs (AMD EPYC).", "PBEsol single point, 2 runs (58 atoms): 27 s (72 k-points) and 28 s (18 k-points, spin-polarised) on 16 vCPUs.", "PBEsol relaxation (58 atoms, 18 k-points, 8 steps): 40 s on 16 vCPUs (AMD EPYC).", "PBEsol single point with band energies, 2 runs (58 atoms, 18 k-points): 20 s (bands at 30 k-points) and 32 s (bands at 77 k-points) on 16 vCPUs.", "Together these used 41 vCPU-minutes."]}}